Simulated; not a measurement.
{"formula": "RbK3Br4", "space_group": "Cmmm", "property": "Bader charges", "method": {"name": "r²SCAN+rVV10, with Bader's analysis of the density", "program": "our DFT code", "known_error": "In our tests on over 100 crystals, our DFT code's and VASP's mean charges of an element differed by 0.01 e in the median, and by about 0.3 e at most, in perchlorates, where our DFT code's match a calculation with all the electrons."}, "notes": ["A Bader charge is not an oxidation state: in a salt it's usually smaller, and in an alloy it also counts how the atoms share the space.", "Our own script averages the atoms' charges, and gives any maximum of the density on a bond between two like atoms of a non-metal or metalloid to those atoms.", "The remaining notes are on the crystal's structure and ground state.", "The gap of a halide in r²SCAN+rVV10 is typically 25 to 35% too narrow, by our tests."], "values": {"mean_charges_e": {"Rb": 0.83, "K": 0.84, "Br": -0.84}, "mean_basin_volumes_Å3": {"Rb": 28.6, "K": 22.3, "Br": 48.4}}, "structure": {"cell": {"a": 9.369, "b": 13.241, "c": 4.678}, "sites": [["Rb", "2a", 0, 0, 0], ["K", "2b", 0.5, 0, 0], ["K", "4f", 0.25, 0.25, 0.5], ["Br", "4h", 0.2587, 0, 0.5], ["Br", "4i", 0, 0.2543, 0]], "relaxed_in": "r²SCAN+rVV10", "starting_structure": "a calculated one from the Alexandria database"}, "ground_state": {"method": "r²SCAN+rVV10", "program": "our DFT code", "energy_above_hull_meV_per_atom": 4, "magnetic_order": "none"}, "run_times": {"this_property": ["Our DFT code, r²SCAN+rVV10 single point with Bader charges (8 atoms, 128 k-points): 35 s on 4 vCPUs (Intel Xeon)."]}}